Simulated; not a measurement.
{"formula": "Ca2Ga2SiO6(OH)2", "space_group": "I-42m", "property": "Bader charges", "method": {"name": "r²SCAN, with Bader's analysis of the density", "program": "our DFT code", "known_error": "In our tests on over 100 crystals, our DFT code's and VASP's mean charges of an element differed by 0.01 e in the median, and by about 0.3 e at most, in perchlorates, where our DFT code's match a calculation with all the electrons."}, "notes": ["Sites are numbered by element in the order of the structure's list, and are given only where an element's atoms differ by 0.05 e or more.", "A Bader charge is not an oxidation state: in a salt it's usually smaller, and in an alloy it also counts how the atoms share the space.", "Our own script averages the atoms' charges, and gives any maximum of the density on a bond between two like atoms of a non-metal or metalloid to those atoms.", "The remaining notes are on the crystal's structure and ground state.", "The gap in r²SCAN is typically 20 to 30% too narrow, by our tests."], "structure": {"cell": {"a": 8.935, "c": 8.91}, "sites": [["Ca", "8i", 0.1399, 0.1399, 0.3576], ["Ga", "8f", 0.2559, 0, 0], ["H", "8i", 0.1845, 0.1845, 0.6591], ["Si", "4d", 0, 0.5, 0.25], ["O", "8i", 0.1145, 0.1145, 0.6172], ["O", "8i", 0.1497, 0.1497, 0.0896], ["O", "16j", 0.0867, 0.3763, 0.8536]], "relaxed_in": "r²SCAN", "starting_structure": "a calculated one from the Materials Project"}, "values": {"mean_charges_e": {"Ca": 1.63, "Ga": 1.96, "H": 0.56, "Si": 3.32, "O": -1.45}, "charges_of_unlike_sites_e": {"O1": -1.36, "O2": -1.35, "O3": -1.55}, "mean_basin_volumes_Å3": {"Ca": 11.9, "Ga": 8.9, "H": 2.2, "Si": 2.8, "O": 16.1}}, "ground_state": {"method": "r²SCAN", "program": "our DFT code", "energy_above_hull_meV_per_atom": 0, "magnetic_order": "none"}, "notes_on_the_results": {"notes": ["The remaining notes are on the crystal's structure and ground state.", "The crystal's relaxation began in space group I-4 with 30 atoms in the primitive cell, and ended within 0.03 Å of the higher symmetry of space group I-42m."]}, "run_times": {"this_property": ["Our DFT code, r²SCAN single point with Bader charges (30 atoms, 108 k-points): 15 s on 16 vCPUs (AMD EPYC)."]}}